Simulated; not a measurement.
{"formula": "CuMnSbO6", "space_group": "P4_2nm", "property": "band gap", "method": {"name": "HSE06, without phonons or spin–orbit coupling, but for the values that name the coupling", "program": "dft", "known_error": "In our tests on 44 magnetic insulators of 3d metals, HSE06 missed the measured gap, mostly an edge of absorption, by 0.7 eV on average, and was usually too wide."}, "notes": ["Whether the gap is direct is judged in the zone of the magnetic cell, which is twice as large as the crystal's primitive cell and folds its bands.", "That is with the moments along c, and is only an estimate, since a magnet's band edges may be other states in the two methods.", "The remaining notes are on the crystal's structure and ground state.", "r²SCAN binds monovalent Cu in oxides too weakly against divalent Cu and the metal, by about 0.1 eV for each Cu atom in our test against measurement. So it makes Cu₂O unstable against CuO and Cu, though the real one is stable.", "r²SCAN+U can choose the wrong magnetic order, or give one to a crystal that really has none."], "caution": "The crystal's structure or ground state is in some doubt; see the notes after the results.", "structure": {"cell": {"a": 4.517, "c": 8.99}, "sites": [["Cu", "2a", 0, 0, 0], ["Mn", "2a", 0, 0, 0.3321], ["Sb", "2a", 0, 0, 0.6675], ["O", "4c", 0.1892, 0.1892, 0.1715], ["O", "4c", 0.1921, 0.1921, 0.4951], ["O", "4c", 0.2012, 0.2012, 0.8336]], "relaxed_in": "r²SCAN+U (U = 1.7 eV on Mn)", "starting_structure": "a calculated one from the Alexandria database"}, "values": {"band_gap_eV": 1.8, "gap_type": "indirect", "least_direct_gap_eV": 2.01, "band_gap_with_spin_orbit_eV": 1.8, "sizes_of_the_largest_moments_within_atomic_spheres_μB": {"Mn": 2.62, "Cu": 1.14, "O": 0.12}}, "ground_state": {"method": "r²SCAN+U", "program": "dft", "energy_above_hull_meV_per_atom": 22, "band_gap_eV": 0.61, "band_gap_with_spin_orbit_eV": 0.61, "magnetic_order": "antiferromagnetic"}, "notes_on_the_results": {"notes": ["Spin–orbit coupling doesn't change the gap in r²SCAN+U on this structure, and so is taken not to change HSE06's.", "The remaining notes are on the crystal's structure and ground state.", "In its magnetic order, a distortion shifts atoms by up to 0.02 Å, which is averaged out in the structure that is given."]}, "run_times": {"this_property": ["HSE06 single point with band energies (36 atoms, 30 k-points, bands at 9 k-points, spin-polarised): 2.8 min on 32 vCPUs (AMD EPYC)."]}}